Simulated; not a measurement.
{"formula": "Zr9VO20", "space_group": "P1", "property": "spontaneous polarisation and its reversal", "method": {"name": "r²SCAN+U (U = 1 eV on V), by the Berry phase along a path from a relaxed non-polar structure, at 0 K", "program": "The DFT code, with our own scripts for that structure, the path, the branch and the barrier", "known_error": "In our tests on 22 ferroelectric phases, the polarisation at 0 K was typically 28% from the one measured at finite temperature and usually too high, by half or more in all five with barriers under 5 meV per atom. At worst it was 6.6 times the measured one in SrBi₂Ta₂O₉ and 3.5 times in Sn₂P₂S₆, or 1.9 and 2.3 times other published values, which we took up only after seeing those misses. No measurement tests the barrier or the field."}, "notes": ["The polarisation by this route is the change from the reference, a non-polar structure halfway to the reversed crystal, on the one branch that the Berry phase follows over 7 points of a path from there to the crystal, which are interpolated and not relaxed. It is the charge that this route carries, and one that moves other atoms, or turns whole molecules, can give another size or the opposite sign.", "The components add as vectors along the cell's oblique axes, and so aren't projections.", "The shifts of the crystal's sites run from the reference to the crystal, and are measured from the mean of the O atoms.", "The reference is the top of the path. Another route could be easier.", "The remaining notes are on the crystal's structure and ground state.", "r²SCAN+U can choose the wrong magnetic order, or give one to a crystal that really has none.", "A U can give moments to a compound with one d electron that really has none, as it does the metal SrVO₃, and VO₂, whose ions really pair."], "caution": "Some of these results are doubtful; see the notes after them.", "values": {"spontaneous_polarisation_μC_per_cm2": null, "switching_barrier_upper_bound_meV_per_atom": 56.1, "polar_well_depth_upper_bound_meV_per_atom": null, "ideal_switching_field_upper_bound_MV_per_cm": null, "polarisation_by_this_route_μC_per_cm2": 5.3, "its_components_along_the_axes_μC_per_cm2": {"a": -1.9, "b": -4.0, "c": -1.4}, "quanta_between_branches_μC_per_cm2": {"a": 29.6, "b": 31.9, "c": 38.2}, "shifts_along_the_polarisation_Å": {"Zr1": -0.1, "Zr2": 0.11, "Zr3": 0.1, "Zr4": -0.04, "Zr5": 0.05, "Zr6": -0.08, "Zr7": 0.05, "Zr8": -0.02, "Zr9": 0.1, "V": 0.18, "O1": -0.26, "O2": 0.3, "O3": 0.28, "O4": -0.25, "O5": -0.27, "O6": 0.35, "O7": -0.65, "O8": 0.3, "O9": -0.29, "O10": 0.31, "O11": 0.26, "O12": -0.27, "O13": -0.31, "O14": 0.27, "O15": 0.33, "O16": -0.26, "O17": -0.3, "O18": 0.4, "O19": 0.29, "O20": -0.22}, "reference_band_gap_eV": 1.11, "reference_energy_above_the_crystal_meV_per_atom": null, "reference_structure": {"space_group": "P-1", "cell": {"a": 6.2, "b": 7.15, "c": 8, "alpha": 77.03, "beta": 75.02, "gamma": 73.24}, "sites": [["Zr", "1a", 0, 0, 0], ["Zr", "2i", 0.1972, 0.7971, 0.6034], ["Zr", "2i", 0.1977, 0.3019, 0.6046], ["Zr", "2i", 0.3962, 0.1028, 0.1999], ["Zr", "2i", 0.402, 0.5984, 0.1971], ["V", "1c", 0, 0.5, 0], ["O", "2i", 0.0499, 0.6917, 0.1461], ["O", "2i", 0.052, 0.2112, 0.1428], ["O", "2i", 0.1513, 0.0992, 0.4454], ["O", "2i", 0.1513, 0.6008, 0.4497], ["O", "2i", 0.2395, 0.5002, 0.7577], ["O", "2i", 0.2414, 0.0018, 0.7497], ["O", "2i", 0.3416, 0.4035, 0.0463], ["O", "2i", 0.3467, 0.9, 0.0511], ["O", "2i", 0.4534, 0.3011, 0.3458], ["O", "2i", 0.4549, 0.7973, 0.35]]}}, "structure": {"cell": {"a": 6.427, "b": 6.939, "c": 8.3, "alpha": 80.92, "beta": 84.92, "gamma": 72.43}, "sites": [["Zr", "1a", 0, 0, 0], ["Zr", "1a", 0.0318, 0.4813, 0.9491], ["Zr", "1a", 0.2327, 0.2732, 0.5598], ["Zr", "1a", 0.3909, 0.594, 0.2152], ["Zr", "1a", 0.4432, 0.0791, 0.1481], ["Zr", "1a", 0.5786, 0.4105, 0.8057], ["Zr", "1a", 0.616, 0.8955, 0.7501], ["Zr", "1a", 0.7966, 0.1853, 0.4125], ["Zr", "1a", 0.8362, 0.6796, 0.3468], ["V", "1a", 0.1647, 0.7742, 0.6116], ["O", "1a", 0.0112, 0.8168, 0.8068], ["O", "1a", 0.0296, 0.6595, 0.1347], ["O", "1a", 0.1173, 0.0344, 0.4837], ["O", "1a", 0.1146, 0.2124, 0.1082], ["O", "1a", 0.1905, 0.6266, 0.431], ["O", "1a", 0.2198, 0.4663, 0.7364], ["O", "1a", 0.3006, 0.051, 0.7471], ["O", "1a", 0.3212, 0.8562, 0.054], ["O", "1a", 0.4003, 0.4161, 0.0213], ["O", "1a", 0.42, 0.2582, 0.34], ["O", "1a", 0.4631, 0.692, 0.6561], ["O", "1a", 0.5148, 0.8125, 0.3076], ["O", "1a", 0.596, 0.2236, 0.6202], ["O", "1a", 0.6412, 0.0562, 0.9395], ["O", "1a", 0.7165, 0.4556, 0.2483], ["O", "1a", 0.7084, 0.6231, 0.8981], ["O", "1a", 0.8078, 0.0145, 0.2203], ["O", "1a", 0.8095, 0.8597, 0.5361], ["O", "1a", 0.9042, 0.2719, 0.8514], ["O", "1a", 0.9103, 0.41, 0.5064]], "relaxed_in": "r²SCAN+U (U = 1 eV on V)", "starting_structure": "a calculated one from the Alexandria database"}, "ground_state": {"method": "r²SCAN+U", "program": "dft", "energy_above_hull_meV_per_atom": 48, "magnetic_order": "ferromagnetic", "kind_of_order_is_decided_in_this_method": false}, "notes_on_the_results": {"notes": ["The polarisation is given as this route's and not as the crystal's, since the route carries so little charge for its barrier that a field is unlikely to drive it.", "Relaxed with its symmetry held, the reference came out 56.1 meV per atom above the crystal. It is given with its own axes, origin and order of sites.", "No switching field is given, since that needs a clear barrier, and a polarisation that is sizeable and grows steadily all along the path.", "The path has a gap at every point that was calculated.", "Another reference, in space group P-1, lies 108 meV per atom above the crystal. Its unrelaxed path's barrier is 410 meV per atom. By that route the polarisation would be 128 μC/cm² along [−1 −0.69 0.31], since other atoms end in other places, and so more or less charge is carried across the crystal.", "Another reference, in space group P-1, lies 138 meV per atom above the crystal. It gives no polarisation, since the electrons' state and its Berry phase couldn't be followed smoothly to it.", "With a U this crystal's electrons have several states, which weren't searched again in the reference. That could therefore lie lower, so its energy, the well's depth and the field aren't given as values. Where a reference slides back into the crystal, it is relaxed again from a symmetric filling of the orbitals, which can leave it tens of meV per atom too high.", "The remaining notes are on the crystal's structure and ground state.", "The magnetic order is undecided, since the lowest states are too close to rank with confidence."]}, "run_times": {"this_property": ["r²SCAN+U relaxation, 6 runs (30 atoms, spin-polarised): from 23 s (36 k-points, 2 steps) to 1.8 min (32 k-points, 11 steps) on 16 vCPUs (AMD EPYC), summing to 4.8 min.", "r²SCAN+U single point, 3 runs (30 atoms, 120 k-points, spin-polarised): 47 to 62 s each on 16 vCPUs (AMD EPYC), summing to 2.8 min.", "r²SCAN+U single point with band energies, 7 runs (30 atoms, 120 k-points, spin-polarised): from 52 s (bands at 15 k-points) to 86 s (bands at 106 k-points) on 16 vCPUs (AMD EPYC), summing to 7.7 min.", "r²SCAN+U single point with Berry-phase polarisation, 32 runs (30 atoms, spin-polarised): from 1.9 min (48 k-points) to 6.5 min (4×4×4 k-mesh) on 16 vCPUs (AMD EPYC), summing to 1.7 h.", "Together these used 31 vCPU-hours."]}}